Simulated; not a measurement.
{"formula": "TlPCl3", "space_group": "P-1", "property": "effective masses", "method": {"name": "r²SCAN+rVV10 without spin–orbit coupling or phonons, as the bare bands' conductivity masses, averaged over each edge's carriers at 300 K", "program": "The DFT code and BoltzTraP2 26.3.1", "known_error": "In our tests against HSE06 with spin–orbit coupling, r²SCAN's mean masses were 8% off for the electrons of 12 semiconductors and 13% off for the holes of nine, which were mostly too light."}, "notes": ["The layers lie in the ab plane.", "A carrier's mass is the harmonic mean over directions.", "The distance to the next band is the least at one k-point, among the states within 0.1 eV of the edge.", "Values are capped at 50 mₑ. A heavier mass is only rough, and the interpolation's noise can make it far too light.", "Coordinates of k are in the reciprocal axes of the conventional cell.", "The remaining notes are on the crystal's structure and ground state.", "Without spin–orbit coupling, the gap in r²SCAN+rVV10 of a halide of Tl or Pb is typically about 10% too narrow."], "values": {"electron_mass_mₑ": 0.25, "electron_masses_by_direction_mₑ": {"along a": 0.083, "at 2° from b": 39, "at 2° from the normal to the ab plane": "over 50"}, "electron_mass_within_layers_mₑ": 0.16, "electron_density_of_states_mass_mₑ": 2.6, "effective_density_of_conduction_states_at_300_K_per_cm3": 1.1e+20, "conduction_bottom_at": "zone-boundary point k = (0.5, 0, 0)", "distance_to_the_next_conduction_band_eV": 1.46, "hole_mass_mₑ": 0.29, "hole_masses_by_direction_mₑ": {"along a": 0.1, "along b": 2.4, "normal to the ab plane": "over 50"}, "hole_mass_within_layers_mₑ": 0.19, "hole_density_of_states_mass_mₑ": 1.5, "effective_density_of_valence_states_at_300_K_per_cm3": 4.5e+19, "valence_top_at": "zone-boundary point k = (0.5, 0.5, 0.5)", "distance_to_the_next_valence_band_eV": 0.36}, "structure": {"cell": {"a": 5.09, "b": 5.594, "c": 11.1, "alpha": 85.04, "beta": 87.77, "gamma": 89.38}, "sites": [["Tl", "2i", 0.2401, 0.2315, 0.1246], ["P", "2i", 0.276, 0.5191, 0.4984], ["Cl", "2i", 0.2479, 0.7463, 0.0169], ["Cl", "2i", 0.258, 0.7979, 0.6087], ["Cl", "2i", 0.2793, 0.6941, 0.3277]], "relaxed_in": "r²SCAN+rVV10", "starting_structure": "a calculated one from the Alexandria database"}, "ground_state": {"method": "r²SCAN+rVV10", "program": "dft", "energy_above_hull_meV_per_atom": 83, "magnetic_order": "none"}, "notes_on_the_results": {"notes": ["Electrons, whose edge lies at the zone-boundary point k = (0.5, 0, 0): 0.083 mₑ along a, 38.8 at 2° from b and 94 at 2° from the normal to the ab plane, with a harmonic mean of 0.25. Within the layers the mass runs from 0.083 mₑ along a to 38.9 along b, with a harmonic mean of 0.16. Their density-of-states mass, with all bands and valleys, is 2.64 mₑ. At the edge's own wavevector, the next band lies 1.63 eV higher. Among the states within 0.1 eV of the edge, that vertical distance falls to about 1.46 eV.", "Holes, whose edge lies at the zone-boundary point k = (0.5, 0.5, 0.5): 0.10 mₑ along a, 2.40 along b and 520 normal to the ab plane, with a harmonic mean of 0.29. Within the layers the mass runs from 0.10 mₑ along a to 2.40 along b, with a harmonic mean of 0.19. Their density-of-states mass, with all bands and valleys, is 1.47 mₑ. At the edge's own wavevector, the next band lies 0.47 eV lower. Among the states within 0.1 eV of the edge, that vertical distance falls to about 0.36 eV."]}, "run_times": {"this_property": ["r²SCAN+rVV10 single point with band energies, 5 runs (10 atoms, 32 k-points): from 10 s (bands at 272 k-points) to 20 s (bands at 320 k-points) on 16 vCPUs (Intel Xeon), summing to 73 s.", "r²SCAN+rVV10 single point with band energies (10 atoms, 32 k-points, bands at 1 k-point): 9 s on 4 vCPUs (Intel Xeon).", "BoltzTraP2, band interpolation and Boltzmann transport (10 atoms, 3 bands, 609 irreducible k-points): 5 s on 4 vCPUs (AMD EPYC).", "Together these used 20 vCPU-minutes."]}}